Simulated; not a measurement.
{"formula": "Cu2Ag5Au5", "space_group": "C2/m", "property": "relaxed structure and formation energy", "method": {"name": "r²SCAN", "program": "dft", "known_error": "On alloys and other crystals with few anions or none in our tests, it missed measured formation enthalpies by 0.05 eV per atom and volumes by 1.5% on average. Its competing phases and elements may have used any of our builds. Put on one zero, their energies agreed within 0.13 meV per atom in nine of ten, but about one magnetic run in fifty ended in another state."}, "notes": ["A learned potential took the relaxation's first steps, and DFT finished it. No distortion of lower symmetry was looked for, except any that an order of spins or orbitals brings, so the crystal may be unstable against one.", "The values with spin–orbit coupling rest on a further run, with no atom moved. All the others leave it out.", "The hull is built from a list of measured and predicted phases of these elements, in the same method. Most of those were relaxed by a learned potential and then loosely by DFT, which in a few left the potential's cell as it was.", "In our tests the cohesive energies of 22 transition metals missed by 0.4 eV per atom on average, and a compound carries its elements' errors in proportion.", "The states at the Fermi level are averaged over about 0.1 eV.", "A label such as Ag1 counts that element's sites, in the structure's order.", "The formation energy is relative to fcc Cu, fcc Ag and fcc Au.", "Our list of phases has no other structure of this formula, so none was compared."], "structure": {"cell": {"a": 12.05, "b": 4.073, "c": 8.987, "beta": 116.26}, "sites": [["Cu", "4i", 0.4156, 0, 0.7514], ["Ag", "2a", 0, 0, 0], ["Ag", "4i", 0.0787, 0, 0.7489], ["Ag", "4i", 0.1679, 0, 0.4996], ["Au", "2d", 0, 0.5, 0.5], ["Au", "4i", 0.2443, 0, 0.2495], ["Au", "4i", 0.3398, 0, 0.0027]], "relaxed_in": "r²SCAN", "before_relaxation": {"source": "a calculated one from the Alexandria database", "space_group": "C2/m", "cell": {"a": 12.011, "b": 4.096, "c": 9.252, "beta": 115.49}, "sites": [["Cu", "4i", 0.4156, 0, 0.7527], ["Ag", "2a", 0, 0, 0], ["Ag", "4i", 0.0778, 0, 0.7487], ["Ag", "4i", 0.1683, 0, 0.501], ["Au", "2d", 0, 0.5, 0.5], ["Au", "4i", 0.2436, 0, 0.2498], ["Au", "4i", 0.3385, 0, 0.003]]}}, "values": {"formation_energy_eV_per_atom": -0.018, "energy_above_hull_meV_per_atom": 51, "cohesive_energy_eV_per_atom": 3.29, "band_gap_eV": 0.0, "states_at_fermi_level_per_eV_per_atom": 0.24, "unenhanced_sommerfeld_coefficient_mJ_per_K2_per_mol_of_atoms": 0.57, "density_g_per_cm3": 13.86, "volume_Å3_per_atom": 16.48, "magnetic_order": "none", "formation_energy_with_spin_orbit_eV_per_atom": -0.019, "band_gap_with_spin_orbit_eV": 0.0, "states_at_fermi_level_with_spin_orbit_per_eV_per_atom": 0.25, "dimensions_of_bonding": 3, "is_polar": false, "nearest_neighbours_Å": {"Ag–Au": 2.78, "Cu–Au": 2.79, "Ag–Ag": 2.81}, "neighbours": {"Cu": "5 Au (2 at 2.79, 2 at 2.80 and 1 at 2.86 Å) and 7 Ag (3 at 2.84, 2 at 2.86 and 2 at 2.87 Å) [cuboctahedron]", "Ag1": "6 Au (2 at 2.80 and 4 at 2.81 Å), 2 Ag at 2.81 Å and 4 Cu at 2.86 Å [cuboctahedron]", "Ag2": "3 Ag (1 at 2.81, 1 at 2.82 and 1 at 2.88 Å), 2 Cu at 2.84 Å and 7 Au (4 at 2.86, 2 at 2.94 and 1 at 2.96 Å) [cuboctahedron]", "Ag3": "5 Au (1 at 2.78 and 4 at 2.87 Å), 4 Ag (1 at 2.82, 2 at 2.84 and 1 at 2.88 Å) and 3 Cu (1 at 2.84 and 2 at 2.87 Å) [cuboctahedron]", "Au1": "2 Cu at 2.86 Å, 8 Ag (4 at 2.86 and 4 at 2.87 Å) and 2 Au at 2.90 Å [cuboctahedron]", "Au2": "6 Ag at 2.78 to 2.94 Å, 2 Cu at 2.80 Å and 4 Au (2 at 2.88, 1 at 2.90 and 1 at 2.92 Å) [cuboctahedron]", "Au3": "2 Cu at 2.79 Å, 5 Ag (2 at 2.81, 2 at 2.86 and 1 at 2.96 Å) and 5 Au (2 at 2.88, 1 at 2.92 and 2 at 2.96 Å) [cuboctahedron]"}, "lowest_mixture_of_other_formulas": [{"formula": "Ag4Au3", "space_group": "Immm", "share_of_atoms": 0.389, "formation_energy_eV_per_atom": -0.074, "structure_is_from": "Alexandria"}, {"formula": "AgAu", "space_group": "P4/mmm", "share_of_atoms": 0.389, "formation_energy_eV_per_atom": -0.079, "structure_is_by_analogy": true}, {"formula": "Cu3Au", "space_group": "Pm-3m", "share_of_atoms": 0.222, "formation_energy_eV_per_atom": -0.041, "structure_is_from": "the Materials Project"}], "energy_above_that_mixture_meV_per_atom": 51}, "notes_on_the_results": {"notes": ["No lower state came from starting with parallel spins."]}, "run_times": {"relaxation_and_ground_state": ["The learned potential PET-MAD, first guess at the structure, which DFT may not use (12 atoms): 18 s on 4 vCPUs (AMD EPYC).", "r²SCAN single point, 2 runs (12 atoms): 24 s (180 k-points, light settings) and 28 s (54 k-points, spin-polarised) on 4 vCPUs (Intel Xeon).", "r²SCAN single point, 3 runs (12 atoms): from 15 s (180 k-points, spin-polarised, light settings) to 21 s (480 k-points) on 16 vCPUs (Intel Xeon), summing to 51 s.", "r²SCAN relaxation, 2 runs (12 atoms, 5 steps): 17 s (240 k-points) and 44 s (480 k-points) on 16 vCPUs (Intel Xeon).", "r²SCAN single point with band energies (12 atoms, 240 k-points, bands at 314 k-points): 39 s on 16 vCPUs (Intel Xeon).", "r²SCAN single point with density of states (12 atoms, 108 k-points, 864-point k-mesh for the density of states): 27 s on 16 vCPUs (Intel Xeon).", "r²SCAN+SOC single point with density of states (12 atoms, 108 k-points, 864-point k-mesh for the density of states): 1.8 min on 16 vCPUs (Intel Xeon).", "Together these used 81 vCPU-minutes."]}}